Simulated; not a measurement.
{"property": "binding energies and charge levels of a defect pair", "host": "3C-SiC", "formula": "SiC", "space_group": "F-43m", "defect": "B on a site of Si next to P on a site of Si", "symbol": "B_Si–P_Si", "method": "The defects' values and the gaps are calculated by DFT, and not measured. The main ones are the hybrid HSE06's, with r²SCAN's beside them where those were obtained. The program is the DFT code, a plane-wave PAW code, at 420 eV, with one mean-value k-point in each supercell. In every functional the cell is held at r²SCAN's lattice, and the host's sites and the distances between them are r²SCAN's. At each charge r²SCAN relaxed many starts in the small cell (sites, bonds made or broken, spins and random moves), and the best of those in the main cell. HSE06 then relaxed the best few at the charges that might be stable, with further starts where a carrier might settle on one atom. In the main cell the lowest states' energies add r²SCAN's change from that k-point to a 2×2×2 mesh. Charged cells have Kumagai and Oba's correction (Phys. Rev. B 89, 195205), by our own code, with the static permittivity. Band edges are the perfect crystal's in the same functional, a hybrid's from a coarse mesh plus r²SCAN's change to a fine one, and they aren't shifted to the measured gap. As a check of the size, r²SCAN's lowest structures were relaxed again in the large cell. There is no spin–orbit coupling, dispersion term or vibrational energy. Each run's spin is collinear and fixed. Open shells with no net spin were tried only on dangling bonds in a covalent crystal, or where some moments had turned over by themselves. Holes on separate anions were mostly tried only with parallel spins, so their net spin is undecided.", "known_error": "Against 60 measured levels of pairs, most of them in Si and none a deep one in an oxide, this method's HSE06 missed by 0.09 eV on average and by at most 0.42, so close levels or spins may be in the wrong order, and 14 of the 60 came out metastable or at or beyond a band's edge. Against 18 measured binding energies HSE06 missed by 0.21 eV on average and by at most 0.74, nearly always binding too strongly. Other functionals' values weren't checked against measurements. Levels in wide-gap oxides and nitrides are probably less sure, since they move with the share of exact exchange. The large cell moved about 95% of r²SCAN's levels and bindings by 0.09 eV or less, though it tends to move a layered host's further. Searching 61 defects again, with three times the random moves, found a lower state in HSE06 for 5 of them, by 0.2 to 0.5 eV, and at 7 of 183 stable charges.", "definitions": "The two parts are nearest neighbours of their kinds of site, and an interstitial lies beside its partner or on an atom beside it. A binding energy is the separate parts' energy less the pair's, so it's positive where they attract. At a fixed charge the parts share it in the cheapest way that their counted states allow, which may leave a hole (h⁺) or an electron (e⁻) to the crystal. At a given Fermi level each has its own stable charge, and electrons come and go at that level. A neutral defect is the lowest of its neutral state and its charged ones with their carriers given to the crystal, at the band's edge or self-trapped. Each charge has the lowest sites, shape and spin that were found for it, so a level may join states on unlike sites. Levels are thermodynamic. Stable charges, structures and unlabelled values are HSE06's. A level at or just beyond an edge is of a localised state, and may lie inside the real gap, above all where HSE06's is too narrow. Another functional's values are for the same charges, from its own valence band, and may lie outside its own gap. They're left out where no such state was obtained in it, or its lowest isn't counted. A state isn't counted if a carrier has over 30% of its weight spread on the far half of the atoms, so shallow, hydrogen-like levels are missing, and such a donor or acceptor shows as charged across the gap. Nor is one in which the host breaks down at an extreme charge, by joining its anions with more holes than the parts bring or by further atoms leaving their sites, though most that have a milder charge's shape do count, as do most pairs with v_O at +2. Such states weren't searched in full. A state's energy is its cell's less the perfect cell's, with its electrons exchanged at the valence band's top and no reservoir for its atoms. Its nearest atoms are in Å from its middle. An atom's moment is the spin in its share of the cell, which can be a neighbour's dangling bond's. A small v is a vacancy.", "notes_with_values_in_HSE06_unless_they_name_another_method": [], "band_gap_eV": {"HSE06": 2.23, "r2SCAN": 1.71}, "binding_energies": {"at_fixed_charge": [{"reaction": "B_Si(-1) + P_Si(+1) → B_Si–P_Si(0)", "binding_eV": {"HSE06": 0.51, "r2SCAN": 0.51, "r2SCAN_in_the_large_cell": 0.5}}], "by_fermi_level_in_HSE06": [{"fermi_level": "the valence band's top", "reaction": "B_Si(0) + P_Si(+1) + e⁻ → B_Si–P_Si(0)", "binding_eV": {"HSE06": 0.11}}, {"fermi_level": "mid-gap", "reaction": "B_Si(-1) + P_Si(+1) → B_Si–P_Si(0)", "binding_eV": {"HSE06": 0.51}}, {"fermi_level": "the conduction band's bottom", "reaction": "B_Si(-1) + P_Si(+1) → B_Si–P_Si(0)", "binding_eV": {"HSE06": 0.51}}], "between_neutral_defects_in_HSE06": {"binding_eV": {"HSE06": 2.34}, "with_their_carriers_in_the_crystal": ["P_Si(+1)"]}, "further_apart_in_r2SCAN": {"charge": 0, "about": "Some pairings beyond nearest neighbours, on the nearest pair's kinds of site, each relaxed once at its spin, with no search. A negative energy means that it's bound more strongly.", "pairings": [{"sites_apart_Å": 4.36, "energy_above_the_nearest_pair_eV": {"r2SCAN": 0.16}}]}}, "stable_charges_in_HSE06": [0], "charge_transition_levels": [], "levels_at_or_just_beyond_an_edge_in_HSE06": [{"transition": "(+1/0)", "above_valence_band_eV": {"HSE06": -0.01, "r2SCAN": -0.26, "r2SCAN_in_the_large_cell": -0.26}, "below_conduction_band_in_HSE06_eV": 2.24}], "parts_alone": {"B_Si": {"stable_charges_in_HSE06": [0, -1], "charge_transition_levels": [{"transition": "(0/-1)", "above_valence_band_eV": {"HSE06": 0.4}, "below_conduction_band_in_HSE06_eV": 1.83}], "levels_at_or_just_beyond_an_edge_in_HSE06": [{"transition": "(+1/0)", "above_valence_band_eV": {"HSE06": 0.01}, "below_conduction_band_in_HSE06_eV": 2.22}]}, "P_Si": {"stable_charges_in_HSE06": [1], "charge_transition_levels": []}}, "states": [{"method": "HSE06, with r²SCAN's change to the finer mesh in its energy", "charge": 1, "stable_for_fermi_levels_eV": null, "net_spin_μB": 1, "structure": "One B lies 0.39 Å from a 4-fold site of Si, with 3 C at 1.64 to 1.65 Å. One P lies on a 4-fold site of Si, with 4 C at 1.79 to 1.82 Å. Those two atoms are 3.44 Å apart. Its largest moments, in μB, are 0.60 on C.", "energy_eV": {"HSE06": 362.597}, "of_which_Kumagai_Oba_correction_eV": 0.1}, {"method": "HSE06, with r²SCAN's change to the finer mesh in its energy", "charge": 0, "stable_for_fermi_levels_eV": [0.0, 2.23], "net_spin_μB": 0, "structure": "One B lies on a 4-fold site of Si, with 4 C at 1.75 to 1.82 Å. One P lies on a 4-fold site of Si, with 4 C at 1.82 to 1.84 Å. Those two atoms are 3.03 Å apart.", "energy_eV": {"HSE06": 362.587}, "of_which_Kumagai_Oba_correction_eV": 0, "nearest_atoms": ["B -1.07 -1.07 -0.02", "P 1.07 1.07 0.02", "C -2.09 -0.06 -1.01", "C -0.06 -2.09 -1.01", "C -2.08 -2.08 1.02", "C -0.01 -0.01 1.00", "C 0.06 2.15 -1.04", "C 2.15 0.05 -1.04", "C 2.14 2.14 1.06"]}], "search": {"charges_tried": [-2, -1, 0, 1, 2], "r2SCAN_relaxations_in_the_small_cell": 162, "r2SCAN_relaxations_in_the_main_cell": 12, "HSE06_relaxations": 3}, "host_crystal": {"lattice": "relaxed in r²SCAN", "primitive_cell_Å": ["2.1781 -2.1781 0.0000", "-2.1781 0.0000 -2.1781", "2.1781 2.1781 0.0000"], "atoms_Å": ["Si 0.0000 0.0000 0.0000", "C 1.0891 -1.0891 -1.0891"], "static_permittivity_in_r2SCAN_xx_yy_zz": [9.8, 9.8, 9.8], "supercells": {"small": {"atoms": 90, "nearest_image_Å": 10.2}, "main": {"atoms": 216, "nearest_image_Å": 13.1, "matrix": [[-3, 0, 3], [-3, 0, -3], [-3, -6, -3]], "k_point": [0.23, -0.23, -0.25]}, "large": {"atoms": 512, "nearest_image_Å": 17.4}}}, "run_times": ["search of many r²SCAN relaxations, four at a time, in the small cell, 9 runs (90 atoms): 314 to 792 s each on 16 vCPUs (AMD EPYC).", "r²SCAN relaxation, in the main cell, 14 runs: 47 to 151 s each on 8 vCPUs (AMD EPYC).", "HSE06 band edges, in the primitive cell (2 atoms): 6 s on 32 vCPUs (AMD EPYC).", "r²SCAN band edges, in the primitive cell, 2 runs (2 atoms): 4 to 17 s each on 32 vCPUs (AMD EPYC).", "HSE06 relaxation, in the main cell, 4 runs: 5 to 11 s each on one H100.", "r²SCAN single point, in the main cell on 2×2×2 k-points, 6 runs: 55 to 158 s each on 16 vCPUs (AMD EPYC).", "r²SCAN single point, in the main cell, 2 runs: 36 to 71 s each on 8 vCPUs (AMD EPYC).", "r²SCAN relaxation, in the large cell, 3 runs: 6 to 9 s each on one H100."]}